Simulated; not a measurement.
{"formula": "Ca4SiN4", "space_group": "P2_1/c", "property": "point defect", "of": {"defect": "P on Si's site"}, "method": {"name": "HSE06 supercell at one k-point, with the atoms held where r²SCAN left them after a search in PBEsol, and corrected for its size", "program": "VASP 6.6.1, with our DFT code for the band gap and the permittivities, and pydefect 0.10.1 for the correction"}, "notes": ["Charges from +1 to −1 were calculated, in a supercell of 72 atoms whose images lie 10.9 Å apart. There, at one mean-value k-point, away from Γ, VASP relaxed eleven defect structures with PBEsol, and then, with r²SCAN, the best at each charge that the defect held. A relaxation stops, often at its first step in the second functional, once it is predicted to gain under 4 meV more in the first or 8 meV in the second, and that gain is counted. One that runs out of steps may have up to 50 meV left. The size correction (after Kumagai and Oba) uses a static permittivity of 13.2 to 17.7 by axis.", "Only the nearest neighbours are listed, so longer bonds may be left out.", "The remaining notes are on the crystal's structure and ground state.", "The gap in r²SCAN is typically 20 to 30% too narrow, by our tests."], "caution": "Some of these results are doubtful; see the notes after them.", "values": {"host_band_gap_eV": 2.46, "stable_charges": [1, 0], "transition_levels": [{"charges": "+1/0", "above_valence_band_eV": 2.43, "below_conduction_band_eV": 0.03, "kind": "shallow donor"}]}, "structure": {"cell": {"a": 9.138, "b": 5.958, "c": 10.952, "beta": 116.29}, "sites": [["Ca", "4e", 0.0459, 0.0805, 0.3787], ["Ca", "4e", 0.149, 0.0776, 0.154], ["Ca", "4e", 0.3548, 0.6514, 0.2317], ["Ca", "4e", 0.4194, 0.244, 0.4563], ["Si", "4e", 0.233, 0.6464, 0.4516], ["N", "4e", 0.0941, 0.7458, 0.5114], ["N", "4e", 0.1626, 0.0684, 0.8256], ["N", "4e", 0.3001, 0.621, 0.8885], ["N", "4e", 0.3984, 0.5306, 0.6047]], "relaxed_in": "r²SCAN", "starting_structure": "a measured one from the Crystallography Open Database"}, "ground_state": {"method": "r²SCAN", "program": "our DFT code", "energy_above_hull_meV_per_atom": 0, "magnetic_order": "none"}, "notes_on_the_results": {"notes": ["VASP then ran HSE06 on two of the defect's structures and on the perfect cell, with the atoms held. Those are the states that were stable in r²SCAN or might become so, and the hybrid hasn't tested any other charge. The valence-band top is the perfect cell's highest level, moved by r²SCAN's step from its k-point to the true top, and the gap of 2.5 eV is HSE06's by our DFT code.", "As the Fermi level rises through the gap, the defect's charge goes from +1 to 0. (+1/0) is shallow: no deeper state of its electron was found, and a hydrogen-like model with a calculated band mass of 0.53 free-electron masses binds it by roughly 0.033 eV. No negative state was found to be stable in the gap.", "Counting from the valence-band top, the study from r²SCAN's energies, in the same gap, has (+1/0) shallow, about 0.033 eV from the conduction-band bottom by a hydrogen-like model.", "At a charge of +1, it has 4 N at 1.67 to 1.71 Å, where Si had 4 N at 1.77 to 1.82 Å.", "In HSE06 some of the charge is in a band at a charge of 0, so that state is left out.", "These further numbers aren't settled. A state at a charge of 0 isn't counted, since some of the charge is in a band. If it is counted, then by HSE06's own states, at +1 and 0, (+1/0) lies 0.07 eV below the conduction-band bottom. The energy of so spread an electron depends on the cell. At its one k-point, the perfect crystal's lowest empty level lies 0.32 eV above the conduction-band bottom, and the electron gains up to 0.12 eV by exchange with itself.", "A shallow level's depth isn't the hybrid's own, since the model takes its mass and permittivity from the study in r²SCAN. HSE06 often makes so wide a gap too narrow, by a few tenths of an eV or, in the widest, by over 2 eV, so levels may lie further from one edge or both than is given, and one just inside the true gap may be missed.", "The remaining notes are on the crystal's structure and ground state.", "Learned potentials relaxed some other structures of this formula and put them higher, and DFT didn't calculate them, so one may still be lower."], "on_the_method": {"known_error": "Twenty donors' levels were 0.13 eV from measured ones on average, but the eight deeper than 0.1 eV were 0.3 off and the worst 1.2."}}, "run_times": {"this_property": ["Our DFT code, r²SCAN single point (36 atoms, 24 k-points): 13 s on 4 vCPUs (Intel Xeon 6975P-C).", "Our DFT code, HSE06 single point (36 atoms, 24 k-points): 2.1 min on 32 vCPUs (AMD EPYC).", "Our DFT code, r²SCAN single point with band energies (36 atoms, 50 k-points, bands at 4 k-points): 9 s on 16 vCPUs (AMD EPYC).", "Our DFT code, r²SCAN DFPT Γ-point phonons, permittivity and Born charges with their ground state (36 atoms, 36 k-points, further k-points of its own for the field's response): 1.9 min on 16 vCPUs (AMD EPYC).", "pydefect, finite-size charge corrections, 11 runs: 2 s each on 4 vCPUs, summing to 22 s.", "Its runs, timed or not, include those on the perfect crystal, and the semilocal search for the defect's structures."]}}